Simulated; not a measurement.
{"formula": "VSn2", "space_group": "Fddd", "property": "a calculation that gave no result", "of": {"calculation": "a slab", "settings": {"faces": 3, "most_electrons": 2100, "hybrid_electrons": 1200, "states": true, "thickness": 12, "hybrid": false}, "face": "(0 1 1)", "cut": "1 of 2"}, "method": {"name": "a slab, for the crystal as relaxed in r²SCAN", "program": "dft"}, "notes": ["The remaining notes are on the crystal's structure and ground state.", "r²SCAN puts grey tin, the reference for Sn, about 0.1 eV per atom too far below white tin, the metal (against the real difference in Mehl et al., arXiv:2010.07168). So a metal's formation energy can be about 0.1 eV too high for each Sn atom, as our fit to measured intermetallics also finds, with a wide scatter. That changes its energy above the hull only where elemental Sn is a competing phase.", "r²SCAN can give a metal moments that are too large, or that the real one lacks, and can choose the wrong order.", "r²SCAN's large moments on V made several metals' volumes over 5% too large in our tests."], "caution": "The crystal's structure or ground state is in some doubt; see the notes after the results.", "structure": {"origin_choice": 2, "cell": {"a": 5.513, "b": 9.616, "c": 18.75}, "sites": [["V", "16g", 0.125, 0.125, 0.2521], ["Sn", "16f", 0.125, 0.2904, 0.125], ["Sn", "16g", 0.125, 0.125, 0.5421]], "relaxed_in": "r²SCAN", "starting_structure": "a measured one from the Crystallography Open Database"}, "ground_state": {"method": "r²SCAN", "program": "dft", "energy_above_hull_meV_per_atom": 38, "magnetic_order": "antiferromagnetic"}, "notes_on_the_results": {"notes": ["The slab of (0 1 1) gave no values. A run needed more time or memory than it was given.", "The remaining notes are on the crystal's structure and ground state.", "Learned potentials relaxed some other structures of this formula and put them higher, and DFT didn't calculate them, so one may still be lower.", "In its magnetic order, a distortion strains the crystal by up to 0.4% and shifts atoms by up to 0.06 Å, which is averaged out in the structure that is given."]}, "run_times": {"this_calculation": ["The learned potential PET-OMat, first guess at the structure, which DFT may not use (24 atoms): 7 s on 4 vCPUs (Intel Xeon).", "The learned potential PET-OMat, screening and relaxations of candidate slabs, 3 runs (at most 96 atoms): from 30 s (1 face) to 2.6 min (12 faces) on 16 vCPUs (Intel Xeon), summing to 4.1 min.", "r²SCAN relaxation in a fixed cell, with its SCF unconverged, 4 runs (72 atoms, 16 k-points, spin-polarised, cell with vacuum, 5 steps): 95 min to 2.5 h each on 32 vCPUs (AMD EPYC), summing to 8.6 h.", "r²SCAN relaxation in a fixed cell, out of memory, 2 runs (72 atoms, 16 k-points, spin-polarised, cell with vacuum): 5 s each on 32 vCPUs (AMD EPYC).", "r²SCAN relaxation in a fixed cell, 2 runs (48 atoms, 28 k-points, spin-polarised, cell with vacuum): 24 min (4 steps) and 47 min (9 steps) on 16 vCPUs (AMD EPYC).", "r²SCAN relaxation in a fixed cell (72 atoms, 16 k-points, spin-polarised, cell with vacuum, 5 steps): 29 min on 32 vCPUs (AMD EPYC).", "r²SCAN single point, 3 runs (spin-polarised, cell with vacuum): from 16 min to 29 min (both of those: 48 atoms, 60 k-points) on 32 vCPUs, summing to 72 min.", "r²SCAN single point, 2 runs (24 atoms, 420 k-points, spin-polarised): 32 to 42 min each on 16 vCPUs (AMD EPYC).", "Together these used 369 vCPU-hours."]}}